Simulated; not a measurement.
{"formula": "NbS2F2", "space_group": "P-1", "property": "one free layer's structure and bands, and the energy to peel it off the crystal", "method": {"name": "r²SCAN+rVV10, with HSE06 for the gap that is marked so", "program": "dft", "known_error": "In our tests its exfoliation energies lay within the wide scatter of measurements for three crystals and 35% under the one measurement for a fourth, the gaps of 11 monolayers were on average a fifth narrower than tunnelling spectra give on a substrate (which itself narrows them), and the ionisation energies of three dichalcogenides were within 0.15 eV of the usual values on a substrate, so that with the narrow gaps their affinities came out 0.4 to 0.6 eV too large, while wide-gap BN's ionisation energy was 1.5 eV too small. Those tests were all without HSE06."}, "notes": ["Here k is in the reciprocal vectors of the layer's cell.", "The layer's values leave out spin–orbit coupling.", "The shortest contact between the crystal's layers is S–F.", "The layer was relaxed with about 14 Å of vacuum between its images, keeping its symmetry, and wasn't tested for distortions or unstable vibrations. Its cell is converged to about 0.3% by its stress, with any steps made between relaxations in fixed cells.", "The space group and the ground state are the bulk crystal's, as are the sizes of the errors in the later notes, though their warnings about the method hold for the layer too.", "The remaining notes are on the crystal's structure and ground state.", "The gap in r²SCAN+rVV10 is typically 20 to 30% too narrow, by our tests."], "caution": "Some of these results are doubtful; see the notes after them.", "values": {"exfoliation_energy_meV_per_Å2": 16.3, "exfoliation_energy_meV_per_atom": 45, "layer_band_gap_eV": 1.91, "layer_gap_is_direct": null, "layer_least_direct_gap_eV": 1.95, "layer_least_direct_gap_at": "a point near k = (0, 0.17)", "layer_band_gap_hse06_eV": 2.77, "layer_ionisation_energy_eV": 5.73, "layer_electron_affinity_eV": 3.82, "layer_magnetic_order": "none", "layer_thickness_between_outermost_nuclei_Å": 4.07, "layer_strain_when_freed_percent": {"least": -0.3, "greatest": 0.2}, "layer_spacing_in_the_crystal_Å": 5.99, "shortest_contact_between_layers_Å": 3.16}, "structure": {"free_layer": {"layer_group_in_its_standard_setting": "c2/m11", "cell": {"a": 5.31, "b": 5.841, "gamma": 117.04}, "columns": ["element", "x", "y", "height_Å"], "atoms": [["Nb", 0.1376, 0.2752, 0.0], ["Nb", 0.8624, 0.7248, 0.0], ["S", 0.987, 0.0, -2.033], ["S", 0.3247, 0.0, -1.105], ["S", 0.6753, 0.0, 1.105], ["S", 0.013, 0.0, 2.033], ["F", 0.4774, 0.5736, -1.072], ["F", 0.9038, 0.4264, -1.072], ["F", 0.0962, 0.5736, 1.072], ["F", 0.5226, 0.4264, 1.072]], "relaxed_in": "r²SCAN+rVV10"}, "bulk_crystal": {"cell": {"a": 5.3, "b": 5.846, "c": 6.778, "alpha": 97.71, "beta": 109.86, "gamma": 116.85}, "sites": [["Nb", "2i", 0.1379, 0.2746, 0.5001], ["S", "2i", 0.2032, 0.9199, 0.3135], ["S", "2i", 0.2333, 0.1412, 0.8391], ["F", "2i", 0.2111, 0.6483, 0.6784], ["F", "2i", 0.3615, 0.4991, 0.3215]], "relaxed_in": "r²SCAN+rVV10", "starting_structure": "a guess, made by putting other elements into another crystal's structure, and relaxing or resizing it with learned potentials"}}, "ground_state": {"method": "r²SCAN+rVV10", "program": "dft", "energy_above_hull_meV_per_atom": 14, "magnetic_order": "none"}, "notes_on_the_results": {"notes": ["The layer's gap comes out indirect, with its valence top at a point near k = (0.13, 0.21) and its conduction bottom at Γ, but by under 0.1 eV, too little for the method to settle.", "In HSE06, by the DFT code, at the same positions and without spin–orbit coupling, the layer's gap is 2.77 eV, direct or nearly so. The crystal's gap in HSE06 is 2.63 eV."]}, "run_times": {"this_property": ["r²SCAN+rVV10 single point, 5 runs (10 atoms): from 11 s to 14 s (both of those: 25 k-points, cell with vacuum) on 4 vCPUs (AMD EPYC), summing to 65 s.", "r²SCAN+rVV10 relaxation in a fixed cell, 4 runs (10 atoms, 25 k-points, cell with vacuum): from 6 s (4 steps) to 11 s (5 steps) on 16 vCPUs (AMD EPYC), summing to 31 s.", "r²SCAN+rVV10 single point with band energies, 2 runs (10 atoms, 25 k-points, cell with vacuum): 10 s (bands at 50 k-points) and 11 s (bands at 54 k-points) on 16 vCPUs (AMD EPYC).", "HSE06 single point with band energies (10 atoms, 30 k-points, bands at 2 k-points): 32 s on 32 vCPUs (AMD EPYC).", "HSE06 single point with band energies (10 atoms, 60 k-points, bands at 4 k-points): 16 s on 16 vCPUs (AMD EPYC).", "Together these used 40 vCPU-minutes."]}}